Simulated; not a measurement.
{"formula": "FeBO3", "space_group": "R-3c", "property": "the electronic and static permittivities, Born charges and optical vibrations at Γ", "method": {"name": "the dielectric response, starting from the crystal as relaxed in r²SCAN+rVV10", "program": "our DFT code", "run_in": "r²SCAN+rVV10, with HSE06's ε∞", "as_run": ["Our DFT code calculated the vibrations at Γ and the Born charges in r²SCAN+rVV10, from the forces and the Berry phases with atoms moved, for the relaxed crystal, in its magnetic order. Perturbation theory here doesn't take that functional with spin, so the electronic permittivity is HSE06's, on the same structure. In our tests HSE06's electronic permittivity was 5% below the measured one in MnO, and 7 to 25% below PBEsol+U's in four oxides."], "by_quantity": ["birefringence: HSE06, on the structure from r²SCAN+rVV10, of the electrons alone, at long wavelengths; in size", "electronic permittivity: HSE06, on the structure from r²SCAN+rVV10", "refractive index: HSE06, on the structure from r²SCAN+rVV10, of the electrons alone, at long wavelengths"], "in_general": "Perturbation theory gives the electronic permittivity and, except in most magnets, the Born charges. Where it can't take the ground state's functional, another stands in. Harmonic vibrations give the ions' part. Against measurements, r²SCAN's electronic permittivity was typically 5% off (HSE06's 2%), at worst 31% high or 66% low, and the top frequency 3%. Across 120 crystals, r²SCAN's static permittivity was typically 4% off below 20, and 21% above. Our DFT code gives the electrons' response and force constants. A repeat uses VASP. Our own scripts take slopes where runs give only forces or Berry phases, impose symmetry and sum rules, find the modes, and apply Gonze and Lee's formulas."}, "notes": ["Our DFT code calculated the vibrations at Γ and the Born charges in r²SCAN+rVV10, from the forces and the Berry phases with atoms moved, for the relaxed crystal, in its magnetic order. Perturbation theory here doesn't take that functional with spin, so the electronic permittivity is HSE06's, on the same structure. In our tests HSE06's electronic permittivity was 5% below the measured one in MnO, and 7 to 25% below PBEsol+U's in four oxides."], "values": {"electronic_permittivity": "4.42 (in HSE06, on the structure from r²SCAN+rVV10)", "static_permittivity": 16.6, "refractive_index": "2.103 (in HSE06, on the structure from r²SCAN+rVV10)", "birefringence": "0.069 (in HSE06, on the structure from r²SCAN+rVV10)", "lowest_optical_vibration_at_Γ_in_cm⁻¹": "215 (in r²SCAN+rVV10)", "highest_vibration_at_Γ_without_the_longitudinal_shift_in_cm⁻¹": "1219 (in r²SCAN+rVV10)", "highest_vibration_at_Γ_with_the_longitudinal_shift_in_cm⁻¹": 1392}, "structure": {"cell": {"a": 4.617, "c": 14.412}, "sites": [["Fe", "6b", 0, 0, 0], ["B", "6a", 0, 0, 0.25], ["O", "18e", 0.2983, 0, 0.25]], "relaxed_in": "r²SCAN+rVV10", "starting_structure": "a measured one from the Crystallography Open Database"}, "notes_on_the_results": {"notes": ["Electronic permittivity ε∞, with the ions held: 4.52 in the plane of a and b and 4.23 along c, with a mean of 4.42. Well below the gap and above the vibrations, the mean gives a refractive index of 2.103, and the birefringence is 0.069, with the lower index for a field along c.", "Born charges in e, as means over directions: Fe +4.30, B +2.59 (principal values +0.97, +3.40 and +3.40), O −2.30 (principal values −2.93, −2.82 and −1.13).", "Static permittivity, with the ions free and the cell held: 16.0 in the plane of a and b and 17.7 along c, with a mean of 16.6. Of the 12.1 that the ions add to the mean, 3.75 comes from the vibration at 338 cm⁻¹ (kinetic energy 66% O and 29% Fe), 3.55 from that at 224 cm⁻¹ (48% O and 45% Fe) and 1.49 from that at 215 cm⁻¹ (70% Fe and 28% O). The polar vibrations' mean frequency, weighted by what each adds and taken over inverse squares, is 276 cm⁻¹.", "Optical vibrations at Γ, without the longitudinal shift, run from 215 to 1219 cm⁻¹, and number 27. The lowest one's kinetic energy is 70% Fe and 28% O, and the highest one's 75% B and 25% O. With the field that a long polar wave brings, the highest frequency in any direction is 1392 cm⁻¹, and that vibration's kinetic energy is 69% B and 31% O.", "For comparison, the crystal was relaxed again and calculated wholly in PBEsol, with a U of 3.5 eV on Fe, without dispersion forces. Its volume there is 1.2% larger. That gives a mean electronic permittivity of 5.85 and a static one of 16.6, with the lowest vibration at 211 cm⁻¹."]}, "run_times": {"this_calculation": ["Our DFT code, r²SCAN+rVV10 finite-difference Γ-point phonons with their ground state (10 atoms, 196 k-points, spin-polarised): 2.7 min on 16 vCPUs (AMD EPYC).", "Our DFT code, r²SCAN+rVV10 single point with Berry-phase polarisation, 6 runs (10 atoms, 7×7×7 k-mesh, spin-polarised): 11 to 55 s each on 16 vCPUs, summing to 3.5 min.", "Our DFT code, HSE06 single point (10 atoms, 4×4×4 k-mesh, spin-polarised): 13 s on 16 vCPUs (Intel Xeon).", "Our DFT code, HSE06 DFPT permittivity and Born charges with their ground state (10 atoms, 4×4×4 k-mesh, 4×4×4 k-mesh for the field's response in a reduced basis, 3×3×3 k-mesh for the exact exchange in that response, spin-polarised): 8.4 min on 16 vCPUs (AMD EPYC).", "Our DFT code, PBEsol+U single point, 2 runs (10 atoms, spin-polarised): 4 s (100 k-points) and 14 s (448 k-points) on 4 vCPUs (Intel Xeon).", "Our DFT code, PBEsol+U relaxation (10 atoms, 100 k-points, spin-polarised, 7 steps): 14 s on 4 vCPUs (Intel Xeon).", "Our DFT code, PBEsol+U single point with band energies (10 atoms, 448 k-points, bands at 139 k-points, spin-polarised): 6 s on 16 vCPUs (AMD EPYC).", "Our DFT code, PBEsol+U single point with band energies (10 atoms, 448 k-points, bands at 58 k-points, spin-polarised): 39 s on 4 vCPUs (Intel Xeon).", "Our DFT code, PBEsol+U DFPT Γ-point phonons, permittivity and Born charges with their ground state (10 atoms, 196 k-points, 256-point k-mesh for the field's response in a reduced basis, spin-polarised): 3.6 min on 16 vCPUs (AMD EPYC).", "Together these used 5.0 vCPU-hours."]}}